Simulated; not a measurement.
{"formula": "Ca5(BO3)3F", "space_group": "Cm", "property": "Seebeck coefficient against doping and temperature", "of": {"carriers": "electrons"}, "method": {"name": "Boltzmann equation at a constant relaxation time, on r²SCAN's bands with spin–orbit coupling", "program": "The DFT code and BoltzTraP2 26.3.1", "known_error": "In our only tests with gaps over 1 eV in r²SCAN, on three oxides and TiCoSb, whose gaps reach 2.2 eV, it fell short of all 14 measured coefficients, typically by a third. Our checks add no k-points between the lines that a note describes, so a value can occasionally be off by several times what they show, above all where many bands cross near an edge, as in a supercell."}, "notes": ["Each mass is that of one parabolic band with as many electrons and the same conductivity or Seebeck coefficient.", "The values without an axis are for grains of all orientations side by side. In so low a symmetry the axes are the conductivity's principal ones, which are found anew at each doping and temperature.", "While one sign of carrier conducts, the coefficient depends on how the relaxation time changes with energy, and not on its length. The second set of values has scattering in proportion to the density of states, which in doped crystals missed measurements by more, nearly always falling short, and sometimes had the wrong sign.", "The highest power factor is sought among the dopings of 10¹⁷ to 10²¹ per cm³ that give the coefficient the carriers' own sign, and leave the Fermi level within 0.5 eV of the gap.", "Doping only moves the Fermi level in the static crystal's bands, which is crude at 10²¹ per cm³. Phonon drag and polarons are left out, and whether the crystal can be so doped or so heated isn't calculated.", "The remaining notes are on the crystal's structure and ground state.", "The gap in r²SCAN is typically 20 to 30% too narrow, by our tests."], "values": {"net_doping_per_cm3": [1e+18, 1e+19, 1e+20, 1e+21], "seebeck_coefficient_microvolt_per_K": {"300 K": [-429, -236, -82, -16], "600 K": [-520, -324, -144, -32], "900 K": [-573, -376, -188, -48]}, "seebeck_coefficient_with_scattering_by_density_of_states_microvolt_per_K": {"300 K": [-382, -192, -51, 19], "600 K": [-468, -273, -98, 8], "900 K": [-517, -320, -134, -9]}, "seebeck_coefficient_by_axis_microvolt_per_K": {"best conducting": {"300 K": [-430, -238, -85, -32], "600 K": [-525, -329, -151, -57], "900 K": [-585, -388, -203, -77]}, "second": {"300 K": [-428, -235, -81, 4], "600 K": [-517, -320, -140, 1], "900 K": [-565, -368, -178, -7]}, "third": {"300 K": [-428, -235, -80, 5], "600 K": [-516, -319, -138, 5], "900 K": [-563, -365, -175, 0]}}, "conductivity_over_relaxation_time_1e18_per_ohm_m_s": {"300 K": [0.046, 0.45, 4.3, 27], "600 K": [0.043, 0.43, 4.1, 25], "900 K": [0.04, 0.4, 3.8, 24]}, "conductivity_over_relaxation_time_by_axis_1e18_per_ohm_m_s": {"best conducting": {"300 K": [0.057, 0.57, 5.5, 45], "600 K": [0.055, 0.55, 5.4, 45], "900 K": [0.053, 0.53, 5.2, 44]}, "second": {"300 K": [0.04, 0.4, 3.7, 18], "600 K": [0.037, 0.37, 3.5, 16], "900 K": [0.034, 0.34, 3.2, 15]}, "third": {"300 K": [0.04, 0.39, 3.6, 17], "600 K": [0.037, 0.36, 3.4, 15], "900 K": [0.033, 0.33, 3.0, 13]}}, "fermi_level_above_the_conduction_band_bottom_eV": {"300 K": [-0.06, 0.0, 0.12, 0.46], "600 K": [-0.18, -0.06, 0.1, 0.45], "900 K": [-0.33, -0.15, 0.06, 0.44]}, "conductivity_mass_in_electron_masses": {"300 K": [0.62, 0.62, 0.66, 1.1], "600 K": [0.65, 0.66, 0.69, 1.1], "900 K": [0.7, 0.71, 0.74, 1.2]}, "seebeck_mass_in_electron_masses": {"300 K": [0.61, 0.61, 0.62, 0.53], "600 K": [0.61, 0.62, 0.62, 0.54], "900 K": [0.62, 0.62, 0.62, 0.54]}, "highest_power_factor_over_relaxation_time_1e10_W_per_m_K2_s": {"300 K": 3.2, "600 K": 8.5, "900 K": 14}, "doping_at_that_power_factor_per_cm3": {"300 K": 4e+19, "600 K": 1e+20, "900 K": 2e+20}, "seebeck_coefficient_at_that_power_factor_microvolt_per_K": {"300 K": -135, "600 K": -139, "900 K": -152}, "gap_of_these_bands_eV": 4.91}, "structure": {"cell": {"a": 8.122, "b": 16.041, "c": 3.534, "beta": 100.77}, "sites": [["Ca", "2a", 0, 0, 0], ["Ca", "4b", 0.112, 0.3824, 0.2933], ["Ca", "4b", 0.235, 0.1783, 0.6357], ["B", "2a", 0.3542, 0, 0.6758], ["B", "4b", 0.4194, 0.304, 0.0495], ["O", "2a", 0.1822, 0, 0.5869], ["O", "4b", 0.0569, 0.1453, 0.06], ["O", "4b", 0.2639, 0.3272, 0.8476], ["O", "4b", 0.4321, 0.2282, 0.2368], ["O", "4b", 0.4413, 0.0742, 0.7212], ["F", "2a", 0.7952, 0, 0.3928]], "relaxed_in": "r²SCAN", "starting_structure": "a measured one from the Crystallography Open Database"}, "ground_state": {"method": "r²SCAN", "program": "dft", "energy_above_hull_meV_per_atom": 4, "magnetic_order": "none"}, "notes_on_the_results": {"notes": ["The bands have a gap of 4.91 eV, against a gap of 4.91 eV without spin–orbit coupling.", "Within 0.3 eV of their bottom, the conduction bands have minima at Γ (one valley).", "The sums count the calculated bands' states within 1.2 eV of the band edges, with BoltzTraP2's limit on the Fermi function's argument (fd._FD_XMAX) set to 60. For the second set, our script finds the mean squared velocity at each energy in bins of 0.005 meV, on up to eight randomly shifted k-meshes.", "BoltzTraP2 interpolated the bands from 386 k-points that symmetry leaves distinct, and misses further points near the edges by about 1 meV. The crystal's lattice planes lie up to 8.0 Å apart, so each k-point near a band edge was put on a line of 16 across the zone, at right angles to those planes. As a check, the sums were repeated with lines of half as many, and with a Fourier series that is smoother from one line to the next, each time with other random shifts. That changes the given tables of Seebeck coefficients and conductivities by 1% or less, with a coefficient's size taken as at least 86 μV/K and at most 500."]}, "run_times": {"this_property": ["r²SCAN+SOC single point with band energies, 5 runs (18 atoms, 48 k-points): from 26 s (bands at 12 k-points) to 3.4 min (bands at 137 k-points) on 16 vCPUs, summing to 8.5 min.", "BoltzTraP2, band interpolation and Boltzmann transport, 3 runs (18 atoms, 20 bands): from 49 s (386 irreducible k-points) to 62 s (220 irreducible k-points) on 4 vCPUs (AMD EPYC), summing to 2.8 min.", "BoltzTraP2, band interpolation and search for valleys (18 atoms, 20 bands, 118 irreducible k-points): 5 s on 4 vCPUs (AMD EPYC).", "Together these used 2.5 vCPU-hours."]}}